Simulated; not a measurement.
{"material": "amorphous Si₆₄Li₁₉Mg₁₇ oxide", "family": "silicate glasses and oxynitrides", "design": {"base": "Si", "second": "Li", "second_percent": 19, "third": "Mg", "third_percent": 17, "fourth": null, "fourth_percent": 0, "nitrogen": 0}, "nominal_atomic_percent": {"Li": 7.47, "Mg": 6.68, "O": 60.71, "Si": 25.15}, "method": "One cell of this glass, which learned potentials quenched from the melt and DFT then relaxed. One cell's values scatter about the glass's. Springs kept the hot anions from pairing. So fast a quench leaves more disorder than a real glass has, and the composition may really crystallise or unmix. VASP then calculated the cells in r²SCAN+rVV10 at one k-point, without spin. A cell counts as relaxed if no force is over 0.15 eV/Å. A learned potential proposes how the ions follow a strain or a field, and directions in which it slides are pinned. That can leave one cell's modulus a fifth too high. The moduli are Voigt's averages, an upper bound. Neighbours are counted within 1.32 times the cation's usual distance to its three nearest anions, and their means are over the cations. The mean bond length averages each kind of bond's median. The formation energy is from the elements' crystals and molecules, whose runs had their own cutoff and k-meshes, with no correction. The electrons' responses are plain r²SCAN's. The spectrum is of independent electrons on a finer mesh, with the empty bands raised by HSE06's shift. Tauc's line is fitted where α is 30,000 to 200,000 per cm, and no gap is given where it ends well below the cells' lowest transitions. The index is at 633 nm, from ε∞ in a finite field, with that spectrum's dispersion.", "check_against_measurements": {"summary": "Against measurements on dense films and bulk glasses of oxides and oxynitrides, this method's mean error, and its root-mean-square error in a change, were: density 1% low and 5% (45 cases); Young's modulus 18% low and 21% (29 cases); index 1% high and 3% (34 cases); dielectric constant κ 3% low and 37% (76 cases); Tauc gap 13% low and 23% (31 cases, and 1 with no value). Over amorphous materials of all sorts, they were 1% high and 2% for 50 bond lengths, and 1% high and 13% for 53 coordination numbers. No formation energy or thermal conductivity was compared.", "properties": {"density": {"bar": "met", "least_change_taken_as_resolved": "12%"}, "Young's modulus": {"bar": "missed, with an error in a change of 21% (23% among films), against a bar of 11% and 64% for predicting no change", "least_change_taken_as_resolved": "26%"}, "refractive index": {"bar": "missed, with an error in a change of 4.1% among films, against a bar of 3.5% and 19% for predicting no change", "least_change_taken_as_resolved": "7%"}, "dielectric constant κ": {"bar": "missed, with an error in a change of 37% (45% among films), against a bar of 15% and 90% for predicting no change", "least_change_taken_as_resolved": "57%"}, "Tauc gap": {"bar": "missed, with an error in a change of 23%, against a bar of 9% and 39% for predicting no change", "least_change_taken_as_resolved": "26%"}, "mean bond length": {"bar": "missed, with an error in a change of 2.7% among films, against a bar of 2% and 22% for predicting no change", "least_change_taken_as_resolved": "4%"}, "mean coordination number": {"bar": "missed, with an error in a change of 13% (15% among films), against a bar of 10% and 69% for predicting no change", "least_change_taken_as_resolved": "17%"}}}, "atoms_in_the_cell": {"Li": 8, "Mg": 7, "O": 61, "Si": 25}, "density_g_per_cm3": 2.409, "youngs_modulus_gpa": 68.469, "mean_coordination": 3.975, "mean_bond_length_angstrom": 1.766, "formation_energy_ev_per_atom": -2.885, "static_dielectric_constant": 5.309, "refractive_index": 1.525, "tauc_gap_ev": 6.282, "bulk_modulus_gpa": 39.54, "shear_modulus_gpa": 28.26, "electronic_dielectric_constant": 2.297, "hse06_gap_between_levels_at_gamma_ev": 5.873, "failures": [], "structure_from_the_learned_potential": {"cubic_cell_side_angstrom": 10.97, "positions_angstrom": {"Li": [[9.48, 2.594, 1.293], [8.052, 0.362, 4.144], [0.847, 1.331, 8.152], [4.206, 6.262, 8.059], [3.787, 1.248, 7.202], [3.109, 10.224, 3.937], [8.024, 8.422, 10.958], [9.926, 9.996, 9.787]], "Mg": [[9.756, 10.534, 1.698], [1.352, 8.165, 2.432], [7.014, 8.441, 8.02], [7.645, 3.593, 4.771], [6.023, 9.331, 5.381], [5.948, 3.631, 7.118], [0.404, 4.699, 2.555]], "O": [[9.57, 10.406, 3.597], [4.498, 10.731, 8.149], [8.618, 8.114, 9.133], [8.491, 10.382, 0.131], [3.714, 2.901, 10.148], [1.337, 9.754, 3.559], [7.892, 3.439, 6.72], [8.444, 7.549, 3.089], [0.036, 6.256, 5.305], [2.127, 9.016, 0.651], [2.286, 6.935, 10.108], [10.185, 4.357, 1.067], [4.027, 9.209, 5.232], [6.718, 0.443, 9.387], [4.327, 9.995, 10.631], [5.479, 3.802, 0.951], [9.031, 6.814, 0.775], [2.125, 4.598, 0.374], [6.322, 10.457, 3.76], [10.709, 1.154, 1.199], [6.415, 8.701, 1.79], [2.328, 0.614, 0.73], [2.346, 2.257, 7.34], [2.932, 7.145, 3.88], [10.12, 5.876, 9.676], [6.272, 0.286, 1.164], [10.283, 4.539, 7.147], [4.381, 6.715, 6.03], [3.256, 6.544, 1.561], [5.997, 7.356, 4.05], [7.998, 4.695, 10.721], [5.688, 1.701, 7.111], [6.546, 6.109, 1.783], [6.361, 4.998, 5.557], [4.118, 10.169, 2.198], [1.053, 2.432, 10.289], [0.467, 0.038, 9.79], [2.126, 4.673, 3.229], [10.164, 2.019, 6.861], [0.116, 8.346, 9.872], [0.056, 6.605, 2.609], [10.464, 8.786, 1.623], [5.183, 8.232, 8.792], [4.7, 5.027, 3.192], [8.956, 3.005, 9.002], [6.81, 7.6, 6.342], [7.123, 3.798, 2.982], [1.876, 4.675, 6.257], [1.959, 4.385, 8.796], [6.22, 3.496, 9.403], [6.816, 10.194, 7.042], [1.972, 7.794, 6.256], [7.843, 2.049, 0.118], [8.877, 2.018, 4.482], [4.194, 4.319, 7.506], [0.331, 0.761, 4.965], [2.577, 9.166, 8.953], [10.647, 7.406, 7.545], [10.737, 9.02, 5.491], [4.391, 5.445, 10.245], [10.902, 3.57, 4.777]], "Si": [[3.235, 10.27, 0.808], [7.313, 0.487, 10.899], [5.959, 6.524, 5.518], [3.325, 7.777, 5.362], [10.047, 7.366, 9.024], [2.671, 3.819, 7.407], [6.869, 7.397, 2.684], [6.034, 0.358, 7.874], [0.84, 0.982, 0.043], [1.703, 8.444, 10.1], [3.253, 5.731, 3.042], [0.0, 10.213, 4.354], [7.744, 3.284, 10.025], [0.358, 7.652, 6.11], [6.002, 4.63, 2.269], [5.812, 10.166, 2.28], [9.757, 7.447, 2.108], [9.286, 3.287, 7.442], [9.426, 5.378, 0.103], [4.194, 9.441, 9.088], [4.958, 3.901, 10.41], [10.303, 2.022, 5.196], [0.325, 4.759, 5.882], [3.041, 5.911, 0.1], [2.183, 3.522, 10.121]]}}, "structure_relaxed_by_dft": {"cubic_cell_side_angstrom": 10.948, "positions_angstrom": {"Li": [[9.374, 2.628, 1.454], [8.015, 0.333, 4.175], [0.865, 1.318, 8.159], [4.253, 6.314, 8.08], [3.804, 1.266, 7.082], [3.089, 10.241, 3.964], [7.985, 8.433, 10.948], [9.876, 9.978, 9.747]], "Mg": [[9.734, 10.532, 1.673], [1.38, 8.16, 2.4], [6.989, 8.437, 8.017], [7.667, 3.576, 4.795], [5.999, 9.292, 5.384], [5.97, 3.65, 7.123], [0.678, 4.742, 2.04]], "O": [[9.535, 10.393, 3.562], [4.49, 10.749, 8.095], [8.582, 8.133, 9.108], [8.467, 10.383, 0.121], [3.66, 2.91, 10.182], [1.334, 9.729, 3.541], [7.926, 3.515, 6.759], [8.48, 7.484, 3.079], [0.025, 6.154, 5.256], [2.113, 9.038, 0.634], [2.294, 6.978, 10.085], [10.107, 4.329, 0.951], [4.004, 9.184, 5.246], [6.693, 0.478, 9.365], [4.289, 10.048, 10.582], [5.455, 3.782, 0.973], [8.999, 6.825, 0.732], [2.043, 4.644, 0.363], [6.295, 10.416, 3.771], [10.667, 1.206, 1.235], [6.436, 8.67, 1.792], [2.318, 0.665, 0.785], [2.369, 2.283, 7.356], [2.928, 7.12, 3.876], [10.038, 5.862, 9.594], [6.243, 0.276, 1.168], [10.376, 4.47, 7.18], [4.363, 6.687, 6.017], [3.248, 6.526, 1.569], [6.021, 7.341, 4.059], [7.883, 4.744, 10.658], [5.719, 1.722, 7.051], [6.552, 6.072, 1.8], [6.332, 4.956, 5.528], [4.11, 10.12, 2.192], [1.023, 2.435, 10.257], [0.49, 10.946, 9.849], [2.121, 4.637, 3.206], [10.112, 1.94, 6.951], [0.099, 8.319, 9.816], [0.132, 6.563, 2.451], [10.45, 8.786, 1.606], [5.141, 8.243, 8.774], [4.705, 5.008, 3.208], [8.946, 3.012, 9.045], [6.783, 7.545, 6.375], [7.137, 3.754, 2.991], [1.942, 4.686, 6.22], [1.961, 4.425, 8.777], [6.174, 3.45, 9.395], [6.81, 10.174, 7.023], [1.929, 7.75, 6.232], [7.791, 2.069, 0.16], [8.842, 1.968, 4.572], [4.227, 4.344, 7.546], [0.293, 0.642, 5.073], [2.549, 9.194, 8.898], [10.574, 7.373, 7.482], [10.65, 8.889, 5.382], [4.372, 5.432, 10.24], [0.003, 3.406, 4.877]], "Si": [[3.22, 10.288, 0.811], [7.281, 0.506, 10.883], [5.944, 6.488, 5.515], [3.298, 7.75, 5.363], [9.997, 7.361, 8.965], [2.704, 3.849, 7.399], [6.896, 7.363, 2.691], [6.038, 0.383, 7.839], [0.827, 1.003, 0.091], [1.676, 8.485, 10.056], [3.254, 5.704, 3.058], [10.923, 10.14, 4.332], [7.702, 3.285, 10.027], [0.32, 7.56, 6.048], [6.007, 4.596, 2.29], [5.799, 10.125, 2.283], [9.773, 7.419, 2.059], [9.312, 3.281, 7.486], [9.336, 5.385, 0.039], [4.16, 9.473, 9.046], [4.933, 3.882, 10.411], [10.276, 1.933, 5.283], [0.377, 4.673, 5.852], [3.032, 5.942, 0.09], [2.141, 3.533, 10.085]]}}, "run_times": ["melt and quench on the learned potential PET-MAD-S 1.6 (with VASP's single points, to correct its pressure), 6 runs (98 to 104 atoms): 2,556 to 3,080 s each on 4 vCPUs (Intel Xeon).", "r²SCAN+rVV10 relaxation in VASP, 6 runs (98 to 104 atoms): 204 to 648 s each on 16 vCPUs (AMD EPYC, Intel Xeon).", "r²SCAN response to a field in VASP, 4 runs (98 to 102 atoms): 616 to 1,063 s each on 16 vCPUs (AMD EPYC, Intel Xeon).", "r²SCAN response to a field in VASP (again, by damped steps, as the Born charges had missed their sum rule), 3 runs (98 to 102 atoms): 1,027 to 1,929 s each on 16 vCPUs (AMD EPYC, Intel Xeon).", "r²SCAN+rVV10 force constants in VASP, 4 runs (98 to 102 atoms): 356 to 543 s each on 16 vCPUs (AMD EPYC, Intel Xeon).", "r²SCAN+rVV10 elastic constants in VASP, 6 runs (98 to 104 atoms): 788 to 1,278 s each on 16 vCPUs (AMD EPYC, Intel Xeon).", "HSE06 levels in VASP, 4 runs (98 to 102 atoms): 99 to 163 s each on 16 vCPUs (AMD EPYC, Intel Xeon).", "r²SCAN optical spectrum in VASP, 4 runs (98 to 102 atoms): 279 to 637 s each on 16 vCPUs (AMD EPYC, Intel Xeon)."]}